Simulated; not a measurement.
{"formula": "Bi2MnSnO6", "space_group": "R3", "property": "lattice thermal conductivity", "of": {"temperature_K": 300}, "method": {"name": "the phonons' Boltzmann equation with three-phonon, four-phonon and isotope scattering but none by spins, and wave-like tunnelling between branches, on forces from r²SCAN+U", "program": "The DFT code, phono3py 4.13 and FourPhonon 1.3, with our own scripts for the force constants", "known_error": "In our test of r²SCAN near 300 K on 7 crystals with such strongly damped phonons, it was typically a factor of 1.4 from the measured value, and mostly too low. None of those was a metal or a magnet, or held hydrogen."}, "notes": ["The crystal is taken as perfectly ordered, and any mixing of its elements on one kind of site, as in a solid solution, would usually lower the conductivity, and greatly if their masses differ widely.", "The conductivity is a mean over directions, for the perfect lattice as it is at 0 K, whether or not that survives to this temperature.", "The force constants were fitted to the forces in 70 randomly displaced supercells, with Born charges found by perturbation theory with PBEsol+U, on the crystal as relaxed in that, with a U of 3.9 eV on Mn.", "The strongest bonds set the cubic forces' share, which says little of a loosely held atom.", "The carriers' medians are weighted by the heat that each mode carries, and that of the free path needn't be the product of the other two. These medians follow whichever modes still carry the heat, so more scattering can raise them.", "Branches are counted from the lowest at each wavevector.", "The phonons' mesh has 729 wavevectors, and a listed mode's share of the heat is that of all its equivalent wavevectors together. The modes nearest Γ also stand for the longer waves that the mesh misses, so their shares, and those of the lowest frequencies, depend on the mesh.", "Tunnelling between branches is in the conductivity, and is left out of the shares of the heat and of the medians.", "An element's sites are numbered in the order in which the structure lists them.", "The heat capacity and the diffusivity too are the vibrations' alone.", "Wavevectors q are in the reciprocal axes of the conventional cell.", "The vibrations are calculated without spin–orbit coupling, which can shift them with such heavy atoms.", "The remaining notes are on the crystal's structure and ground state.", "In our tests on oxides, the gap in r²SCAN with a U missed measured ones by 0.5 eV on average, and was about as often too wide as too narrow.", "With spin–orbit coupling a gap in r²SCAN+U is usually too narrow, so it needn't be nearer the real one than the gap without.", "r²SCAN+U can choose the wrong magnetic order, or give one to a crystal that really has none."], "caution": "Some of these results are doubtful; see the notes after them.", "values": {"conductivity_W_per_m_K": 2.9, "conductivity_by_axis_W_per_m_K": {"a": 2.8, "b": 2.8, "c": 3.0}, "isotopically_pure_conductivity_W_per_m_K": 2.9, "conductivity_in_100_nm_grains_W_per_m_K": 2.1, "conductivity_by_axis_within_one_100_nm_grain_W_per_m_K": {"a": 2.2, "b": 2.2, "c": 2.0}, "frequency_below_which_heat_is_carried_in_100_nm_grains_cm-1": {"50%": 47, "90%": 168}, "percent_of_heat_by_the_lowest_three_branches_in_100_nm_grains": 76, "lattice_thermal_diffusivity_mm2_per_s": 1.2, "isochoric_heat_capacity_MJ_per_m3_K": 2.47, "heat_carriers": {"median_free_path_nm": 33, "median_speed_km_per_s": 2.1, "median_lifetime_ps": 12, "percent_of_heat_capacity_that_carries_half_the_heat": 0.6}, "frequency_below_which_heat_is_carried_cm-1": {"50%": 40, "90%": 106}, "percent_of_heat_by_frequency_cm-1": {"0 to 25": 8, "25 to 50": 60, "50 to 75": 16, "75 to 100": 5, "100 to 125": 1, "125 to 150": 1, "150 to 175": 2, "175 to 200": 1, "200 to 225": 1, "over 225": 4}, "percent_of_heat_by_branch": {"1": 21, "2": 34, "3": 28, "4": 1, "5": 2, "6": 4, "7 to 30": 10}, "modes_that_carry_the_most_heat": [{"branch": 3, "at": "q = (1/9, 0, 0)", "equivalent_wavevectors": 6, "frequency_cm-1": 35, "speed_km_per_s": 4.5, "lifetime_ps": 18, "percent_of_heat": 6.7}, {"branch": 3, "at": "q = (0, 0, 1/3)", "equivalent_wavevectors": 2, "frequency_cm-1": 31, "speed_km_per_s": 3.8, "lifetime_ps": 65, "percent_of_heat": 6.7}, {"branch": 2, "at": "q = (1/9, 0, 1/3)", "equivalent_wavevectors": 6, "frequency_cm-1": 26, "speed_km_per_s": 2.3, "lifetime_ps": 51, "percent_of_heat": 4.6}, {"branch": 2, "at": "q = (0, 1/9, 1/3)", "equivalent_wavevectors": 6, "frequency_cm-1": 26, "speed_km_per_s": 2.3, "lifetime_ps": 51, "percent_of_heat": 4.5}, {"branch": 2, "at": "q = (1/9, 0, 0)", "equivalent_wavevectors": 6, "frequency_cm-1": 18, "speed_km_per_s": 2.3, "lifetime_ps": 40, "percent_of_heat": 3.7}, {"branch": 1, "at": "q = (0, 1/9, 1/3)", "equivalent_wavevectors": 6, "frequency_cm-1": 25, "speed_km_per_s": 2.4, "lifetime_ps": 37, "percent_of_heat": 3.4}, {"branch": 3, "at": "q = (1/9, 0, 1/3)", "equivalent_wavevectors": 6, "frequency_cm-1": 47, "speed_km_per_s": 4.0, "lifetime_ps": 12, "percent_of_heat": 3.2}, {"branch": 3, "at": "q = (0, 1/9, 1/3)", "equivalent_wavevectors": 6, "frequency_cm-1": 46, "speed_km_per_s": 4.0, "lifetime_ps": 11, "percent_of_heat": 3.0}], "heat_capacity_weighted_anharmonic_linewidth_percent_of_frequency": 4.8, "cubic_forces_at_classical_thermal_displacements_percent_of_harmonic": 16, "four_phonon_percent_of_heat_carrying_phonons_scattering": 12, "tunnelling_percent_of_conductivity": 16}, "structure": {"cell": {"a": 5.786, "c": 14.419}, "sites": [["Bi", "3a", 0, 0, 0], ["Bi", "3a", 0, 0, 0.4983], ["Mn", "3a", 0, 0, 0.2215], ["Sn", "3a", 0, 0, 0.7122], ["O", "9b", 0.095, 0.3506, 0.7767], ["O", "9b", 0.0969, 0.7238, 0.2787]], "relaxed_in": "r²SCAN+U (U = 1.7 eV on Mn)", "starting_structure": "a calculated one from the Alexandria database"}, "ground_state": {"method": "r²SCAN+U", "program": "dft", "energy_above_hull_meV_per_atom": 38, "magnetic_order": "antiferromagnetic"}, "notes_on_the_results": {"notes": ["The forces are those of the antiferromagnetic state that was calculated, at 0 K. Its spins then have less symmetry than the crystal, so the fit averages the force constants over their domains, and misses the harmonic forces by 0.6%. Heat that the spins carry is left out, and so is their scattering of phonons. That scattering would lower the lattice's part, above all where the spins are disordered. In our test at 300 K, MnF₂, MnO and MnTe, and NiO and Fe₂O₃ with a U, came out at 0.7 to 1.4 times their measured conductivities, but Cr₂O₃ at 3.4 times.", "The conductivity would be 11% higher without four-phonon scattering, and 1% lower in the relaxation-time approximation.", "Our own correction for the longest sound waves, which phono3py's mesh samples poorly, gives 14% of the conductivity.", "The grains' walls are taken to scatter every phonon. The conductivity in grains includes 0.47 W/(m K) of tunnelling, which was calculated again with the walls' scattering added to the modes' widths. The values by axis within one grain include tunnelling.", "Tunnelling isn't calculated again for the mean values without four-phonon scattering and with one isotope of each element, but is held at 0.47 W/(m K).", "By the fitted force constants, the lowest optical mode at Γ is 78 cm⁻¹, moving the atoms mostly perpendicular to c, with 83% of its kinetic energy on Bi (51% on Bi2 and 32% on Bi1); and the lowest mode of the waves that double the cell, at q = (1/2, 0, 1/2), is 46 cm⁻¹, moving the atoms mostly perpendicular to c, with 68% of its kinetic energy on Bi (49% on Bi2 and 19% on Bi1), 14% on O and 13% on Sn. A mode can be low because its atoms are heavy, so these shares needn't show which atom is held most loosely.", "At 300 K its phonons are strongly damped. Heat then also shifts their frequencies, which is left out, and can change the value by a third or more.", "A separate calculation of its harmonic spectrum, by frozen waves, found no imaginary mode at its own wavevectors."]}, "run_times": {"this_property": ["Drawing of randomly displaced supercells: 3 s on 4 vCPUs (AMD EPYC).", "r²SCAN+U single point, 74 runs (spin-polarised): from 11 s (60 atoms, 6 k-points) to 67 s (100 atoms, 9 k-points) on 16 vCPUs, summing to 35 min.", "PBEsol+U single point (20 atoms, 36 k-points, spin-polarised): 22 s on 4 vCPUs (AMD EPYC).", "PBEsol+U single point (20 atoms, 150 k-points, spin-polarised): 24 s on 16 vCPUs (AMD EPYC).", "PBEsol+U relaxation (20 atoms, 36 k-points, spin-polarised, 6 steps): 18 s on 16 vCPUs (AMD EPYC).", "PBEsol+U single point with band energies, 2 runs (20 atoms, 150 k-points, spin-polarised): 29 s (bands at 36 k-points) and 57 s (bands at 132 k-points) on 16 vCPUs (AMD EPYC).", "PBEsol+U DFPT permittivity and Born charges with their ground state (20 atoms, 60 k-points, further k-points of its own for the field's response, spin-polarised): 66 s on 16 vCPUs (AMD EPYC).", "phono3py and FourPhonon, phonon Boltzmann transport with three-phonon scattering and randomly sampled four-phonon processes, after a fit of force constants to given forces (10 atoms, 729 three-phonon q-points): 4.4 min on 16 vCPUs (AMD EPYC).", "Together these used 12 vCPU-hours."]}}